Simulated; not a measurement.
{"material": "amorphous SiO₂/largely crystalline HfO₂ with an oxide layer of 75% Ge and 25% Sc", "family": "dipole layers between amorphous silica and largely crystalline hafnia", "design": {"dopant": "Ge", "codopant": "Sc", "share": 25}, "added_cations_1e14_per_cm2": {"Ge": 5.44, "Sc": 1.81}, "method": "Learned potentials made this structure. NEP89 quenched the two films, and PET-MAD relaxed them, and then, with every mass set to 25 u, melted the middle of the stack at 5000 K, held it at 3200 K for 4.5 ps, cooled it to 1400 K in 9 ps and then to 100 K, and relaxed it. r²SCAN at 500 eV (PAW, Γ point, dipole correction) then relaxed it for up to 12 steps, towards 0.12 eV/Å. Atoms tagged 0 stayed where the potentials put them, and those tagged 2 moved as one body. The undoped stacks' and crystalline oxides' values were calculated beforehand in the DFT code, with the same PAW files. A threshold shift is the vacuum step of a blank, which is the same stack with a layer of HfO₂, less this stack's.", "check_against_measurements": "This method missed its check: for six elements, differences between mean shifts were 0.32 V off, where 0.25 was allowed and predicting no change gives 0.44. That supports a large change's direction, and not its size. The other quantities are unchecked. No measured shift was compared for Ge. Measured with Sc alone, in other stacks: −0.05 V for a whole film of its oxide, with fixed charge taken out (Adachi et al., ECS Transactions 11(4), 157, 2007).", "limits": "There is no silicon channel, gate metal or fixed charge, and the layer was put at the interface by hand. The potentials have no explicit long-range electrostatics. PET-MAD's energies favour large dipoles more than r²SCAN's do, so it probably exaggerates differences between layers. The slab's free faces can set its gap. The melt's height is fixed by an assumed volume for each oxide, which the added thickness mostly repeats.", "note": "This is one small glass. Its step scatters from glass to glass by 0.6 to 1.2 V, depending on the layer, so only the mean of many is a prediction. A state's shares are as the DFT code divides it among the atoms, and another division would give other shares.", "zero_of_the_shifts": "The blank only adds HfO₂ to HfO₂, which should shift nothing, yet its vacuum step lies 0.26 ± 0.05 V from that of the stack with no layer, for an unknown cause. So the zero of these shifts is unsure by about that much, and those from the blank were mostly more negative than the measured ones. This layer's mean shift is negative from the blank and positive from the stack with no layer, so the calculation doesn't show which way it moves a threshold.", "threshold_shift_of_all_cells_V": {"mean": -0.176, "standard_error": 0.079, "cells": 125, "mean_from_the_stack_with_no_layer": 0.093}, "r2SCAN": {"vacuum_step_hafnia_less_silica_eV": -1.292, "slab_gap_eV": 3.727, "highest_filled_state_shares": {"O": 0.94, "Si": 0.0, "Hf": 0.06, "Sc": 0.0, "Ge": 0.0}, "lowest_empty_state_shares": {"O": 0.63, "Si": 0.02, "Hf": 0.08, "Sc": 0.06, "Ge": 0.21}, "threshold_shift_V": -0.348, "largest_force_left_eV_per_angstrom": 0.073, "dopants": {"Ge": {"effective_coordination_number": 4.08, "oxygen_bond_angstrom": 1.758, "share_of_its_oxygens_on_Si": 0.2, "share_of_its_oxygens_on_Hf": 0.6}, "Sc": {"effective_coordination_number": 3.65, "oxygen_bond_angstrom": 1.988, "share_of_its_oxygens_on_Si": 0.5, "share_of_its_oxygens_on_Hf": 0.17}}, "Si_O_Si_bridges": 43, "oxygens_on_one_Si": 10, "O_O_bonds": 0}, "HSE06_on_that_structure": {"vacuum_step_hafnia_less_silica_eV": -1.346, "slab_gap_eV": 4.794}, "structure_from_the_learned_potentials": {"cell_angstrom": [10.5, 10.5, 29.0], "elements": "O O Si O Si O Si O O O O Si O Si O O Si O O O O O O Si O O O O Si O O O Si Si Si O O Si O O Si O Si O O Si Si O O Si O Si Si O Si Si O O O O O O O O O O O Si O O Si Si O O Hf Hf O O O Hf Hf O O O O Hf Hf O Hf O Hf Hf O O O O O O O Hf Hf O O O O O O O O O Hf Hf O O O Hf Hf O O Hf O Hf O O O O Hf O Hf Hf O Hf Hf O O O O O Hf O Hf O O O O Sc O Ge O O O O O Ge Ge O Sc O O Ge O Ge O O O Ge O", "tags": "00001100111011010101000000110000100001011011001110101111010001100100101011122122111212212221211121221111211112211212122221222111222112221212122111111111111111111111111", "positions_angstrom": [[2.664, 7.051, 7.595], [5.564, 3.476, 8.066], [6.219, 0.589, 7.096], [2.446, 10.055, 9.006], [3.878, 3.285, 11.912], [8.11, 0.2, 10.465], [6.163, 3.412, 6.566], [1.375, 8.033, 5.562], [4.94, 6.54, 12.296], [6.612, 6.484, 10.122], [9.36, 9.239, 12.151], [8.824, 4.387, 7.384], [3.915, 8.569, 14.261], [6.85, 3.114, 12.444], [7.292, 1.156, 8.208], [0.741, 5.469, 10.495], [5.41, 6.345, 6.072], [4.064, 7.141, 9.926], [6.736, 7.254, 5.763], [0.114, 10.395, 10.046], [0.376, 8.959, 7.814], [8.032, 5.595, 8.064], [9.531, 3.603, 8.624], [0.558, 3.048, 8.646], [3.46, 4.846, 8.644], [6.916, 9.828, 6.362], [2.863, 2.101, 12.379], [7.184, 2.56, 10.908], [0.179, 8.973, 6.215], [4.008, 6.889, 5.378], [3.392, 2.081, 8.666], [5.607, 4.732, 5.748], [1.318, 4.204, 11.306], [7.649, 8.38, 6.554], [3.836, 6.4, 8.522], [9.908, 4.815, 6.243], [5.872, 1.86, 6.099], [9.514, 0.031, 11.208], [5.21, 6.528, 7.671], [1.058, 8.039, 10.248], [6.643, 0.683, 14.28], [7.77, 8.082, 8.164], [5.376, 7.201, 10.878], [9.135, 6.966, 10.095], [9.162, 8.438, 5.916], [3.307, 0.58, 8.044], [7.862, 6.788, 9.126], [3.255, 0.796, 14.704], [0.562, 3.711, 12.647], [0.934, 4.253, 6.138], [2.85, 4.558, 11.768], [4.21, 3.451, 8.93], [7.052, 1.254, 9.898], [5.588, 0.654, 10.36], [1.015, 9.344, 9.25], [5.267, 10.134, 11.559], [0.987, 2.714, 5.516], [4.591, 3.302, 10.463], [1.383, 4.032, 7.667], [1.86, 5.415, 5.504], [4.829, 0.07, 7.792], [1.171, 3.033, 10.144], [9.959, 1.265, 12.128], [2.594, 0.757, 6.589], [7.766, 3.491, 6.584], [5.733, 0.794, 15.684], [0.278, 0.039, 5.709], [2.464, 6.873, 5.975], [5.88, 8.702, 11.164], [0.528, 1.597, 7.898], [0.068, 6.885, 10.813], [1.073, 1.298, 6.368], [2.242, 5.222, 18.03], [2.558, 3.32, 19.685], [8.872, 5.132, 19.472], [2.619, 8.699, 23.201], [1.148, 8.702, 21.808], [2.528, 10.372, 19.464], [9.119, 8.71, 21.6], [2.621, 1.697, 23.2], [6.236, 6.906, 18.261], [5.128, 0.048, 19.873], [4.212, 6.06, 15.044], [1.473, 10.45, 23.622], [7.834, 7.092, 19.415], [2.62, 5.195, 23.198], [0.036, 3.448, 22.085], [7.4, 1.709, 18.032], [7.873, 5.201, 23.185], [3.918, 6.948, 23.571], [5.283, 6.95, 22.095], [3.455, 1.617, 19.488], [3.917, 10.448, 23.576], [10.22, 1.902, 17.747], [4.752, 5.199, 17.807], [10.424, 8.514, 17.898], [9.12, 1.7, 21.603], [7.776, 10.099, 14.744], [1.152, 5.198, 21.802], [5.281, 10.449, 22.098], [3.538, 5.073, 19.541], [6.64, 7.338, 14.244], [5.075, 6.857, 19.93], [10.322, 6.814, 19.938], [3.865, 8.703, 21.615], [4.832, 1.655, 17.847], [7.284, 5.123, 17.943], [5.049, 3.494, 19.906], [4.958, 8.705, 17.999], [6.395, 8.701, 21.802], [5.284, 3.449, 22.095], [0.992, 1.808, 13.168], [10.155, 3.503, 19.966], [6.397, 1.698, 21.808], [1.319, 3.753, 16.061], [0.038, 6.95, 22.084], [3.704, 8.82, 19.576], [9.17, 6.953, 23.553], [6.727, 10.448, 23.62], [7.872, 8.701, 23.187], [9.123, 5.202, 21.6], [3.22, 4.952, 16.302], [1.473, 3.45, 23.622], [9.168, 10.452, 23.564], [3.869, 1.696, 21.614], [9.338, 4.794, 14.991], [9.236, 8.758, 19.473], [7.711, 9.953, 19.142], [7.875, 1.698, 23.191], [0.035, 10.452, 22.088], [3.917, 3.445, 23.571], [6.218, 10.449, 18.051], [9.135, 1.799, 19.408], [6.397, 5.201, 21.801], [6.728, 3.453, 23.616], [1.475, 6.947, 23.616], [1.31, 6.357, 16.002], [9.168, 3.451, 23.556], [0.953, 6.88, 18.209], [3.869, 5.196, 21.615], [6.313, 3.393, 18.366], [1.151, 1.701, 21.806], [6.729, 6.952, 23.615], [7.714, 3.445, 19.773], [7.138, 8.382, 16.902], [8.734, 5.833, 13.498], [5.242, 3.316, 12.801], [7.654, 8.418, 15.25], [2.522, 7.224, 19.423], [10.127, 0.04, 19.999], [5.8, 0.037, 13.052], [3.679, 9.988, 11.843], [9.149, 7.678, 14.748], [0.939, 2.027, 16.567], [4.893, 7.154, 13.923], [2.513, 1.484, 17.16], [10.477, 8.584, 13.495], [7.272, 2.034, 13.653], [10.348, 6.826, 12.456], [4.056, 1.584, 16.093], [1.452, 9.973, 13.336], [3.193, 9.99, 13.53], [0.404, 1.494, 15.021], [4.139, 3.286, 15.789], [10.014, 5.387, 17.743], [0.095, 5.071, 16.09], [7.637, 4.499, 12.659]]}, "structure_after_r2SCAN": {"cell_angstrom": [10.5, 10.5, 29.0], "elements": "O O Si O Si O Si O O O O Si O Si O O Si O O O O O O Si O O O O Si O O O Si Si Si O O Si O O Si O Si O O Si Si O O Si O Si Si O Si Si O O O O O O O O O O O Si O O Si Si O O Hf Hf O O O Hf Hf O O O O Hf Hf O Hf O Hf Hf O O O O O O O Hf Hf O O O O O O O O O Hf Hf O O O Hf Hf O O Hf O Hf O O O O Hf O Hf Hf O Hf Hf O O O O O Hf O Hf O O O O Sc O Ge O O O O O Ge Ge O Sc O O Ge O Ge O O O Ge O", "tags": "00001100111011010101000000110000100001011011001110101111010001100100101011122122111212212221211121221111211112211212122221222111222112221212122111111111111111111111111", "positions_angstrom": [[2.664, 7.051, 7.595], [5.564, 3.476, 8.066], [6.219, 0.589, 7.096], [2.446, 10.055, 9.006], [3.975, 3.356, 11.896], [8.123, 0.27, 10.524], [6.163, 3.412, 6.566], [1.375, 8.033, 5.562], [5.029, 6.687, 12.271], [6.64, 6.497, 10.105], [9.483, 9.227, 12.126], [8.824, 4.387, 7.384], [4.182, 8.735, 14.26], [6.964, 3.269, 12.332], [7.292, 1.156, 8.208], [0.831, 5.478, 10.393], [5.41, 6.345, 6.072], [4.08, 7.166, 9.912], [6.736, 7.254, 5.763], [0.1, 10.415, 10.006], [0.376, 8.959, 7.814], [8.032, 5.595, 8.064], [9.531, 3.603, 8.624], [0.558, 3.048, 8.646], [3.46, 4.846, 8.644], [6.916, 9.828, 6.362], [2.992, 2.159, 12.37], [7.274, 2.691, 10.8], [0.179, 8.973, 6.215], [4.008, 6.889, 5.378], [3.392, 2.081, 8.666], [5.607, 4.732, 5.748], [1.396, 4.235, 11.252], [7.649, 8.38, 6.554], [3.836, 6.4, 8.522], [9.908, 4.815, 6.243], [5.872, 1.86, 6.099], [9.549, 0.046, 11.214], [5.21, 6.528, 7.671], [1.095, 8.064, 10.231], [6.882, 0.821, 14.131], [7.77, 8.082, 8.164], [5.423, 7.279, 10.815], [9.182, 6.954, 10.063], [9.162, 8.438, 5.916], [3.307, 0.58, 8.044], [7.889, 6.79, 9.118], [3.486, 0.895, 14.677], [0.656, 3.748, 12.595], [0.934, 4.253, 6.138], [2.923, 4.611, 11.728], [4.21, 3.451, 8.93], [7.114, 1.333, 9.876], [5.64, 0.776, 10.322], [1.014, 9.362, 9.236], [5.405, 10.211, 11.493], [0.987, 2.714, 5.516], [4.645, 3.328, 10.439], [1.383, 4.032, 7.667], [1.86, 5.415, 5.504], [4.829, 0.07, 7.792], [1.212, 3.03, 10.128], [10.024, 1.266, 12.129], [2.594, 0.757, 6.589], [7.766, 3.491, 6.584], [6.006, 0.94, 15.544], [0.278, 0.039, 5.709], [2.464, 6.873, 5.975], [5.961, 8.783, 11.01], [0.528, 1.597, 7.898], [0.13, 6.87, 10.743], [1.073, 1.298, 6.368], [2.552, 5.445, 17.812], [2.889, 3.584, 19.515], [9.222, 5.389, 19.261], [2.983, 8.962, 22.985], [1.513, 8.965, 21.591], [2.87, 10.628, 19.294], [9.484, 8.973, 21.384], [2.985, 1.96, 22.984], [6.592, 7.15, 18.068], [5.477, 0.306, 19.67], [4.663, 6.276, 15.052], [1.837, 10.713, 23.405], [8.188, 7.352, 19.207], [2.984, 5.458, 22.982], [0.401, 3.711, 21.869], [7.704, 1.956, 17.87], [8.238, 5.463, 22.969], [4.282, 7.211, 23.354], [5.647, 7.212, 21.879], [3.785, 1.881, 19.302], [4.281, 10.711, 23.36], [10.493, 2.216, 17.569], [5.074, 5.316, 17.623], [10.78, 8.773, 17.66], [9.484, 1.962, 21.387], [8.076, 10.3, 14.572], [1.516, 5.461, 21.586], [5.645, 10.712, 21.881], [3.862, 5.317, 19.331], [6.96, 7.548, 14.028], [5.42, 7.11, 19.715], [10.689, 7.074, 19.704], [4.23, 8.966, 21.398], [5.145, 1.915, 17.654], [7.62, 5.385, 17.741], [5.387, 3.721, 19.722], [5.285, 8.966, 17.795], [6.759, 8.963, 21.585], [5.648, 3.711, 21.878], [1.098, 1.848, 13.082], [10.493, 3.767, 19.759], [6.762, 1.96, 21.592], [1.596, 3.952, 15.83], [0.403, 7.212, 21.867], [4.036, 9.076, 19.365], [9.534, 7.215, 23.337], [7.091, 10.71, 23.403], [8.236, 8.964, 22.97], [9.487, 5.464, 21.384], [3.53, 5.115, 16.112], [1.837, 3.712, 23.405], [9.533, 10.715, 23.347], [4.233, 1.959, 21.398], [9.544, 4.973, 14.866], [9.604, 9.022, 19.246], [8.059, 10.164, 18.876], [8.239, 1.961, 22.974], [0.399, 10.715, 21.872], [4.282, 3.708, 23.354], [6.534, 10.693, 17.85], [9.439, 2.063, 19.218], [6.762, 5.463, 21.584], [7.092, 3.716, 23.4], [1.84, 7.21, 23.4], [1.603, 6.557, 15.728], [9.532, 3.714, 23.34], [1.286, 7.128, 17.958], [4.233, 5.458, 21.398], [6.639, 3.658, 18.176], [1.515, 1.963, 21.589], [7.093, 7.214, 23.398], [8.049, 3.725, 19.574], [7.438, 8.579, 16.701], [8.803, 5.993, 13.424], [5.365, 3.444, 12.734], [7.966, 8.628, 15.066], [2.87, 7.476, 19.161], [10.462, 0.302, 19.781], [6.036, 0.098, 12.948], [3.835, 10.058, 11.828], [9.447, 7.819, 14.672], [1.239, 2.259, 16.424], [5.183, 7.364, 13.857], [2.809, 1.769, 17.053], [10.755, 8.578, 13.362], [7.441, 2.192, 13.505], [10.466, 6.806, 12.379], [4.342, 1.779, 15.956], [1.64, 10.054, 13.31], [3.382, 10.108, 13.515], [0.643, 1.604, 14.954], [4.391, 3.453, 15.522], [10.346, 5.632, 17.524], [0.382, 5.279, 15.865], [7.732, 4.663, 12.539]]}, "run_times": ["melt and quench of 2 cells with the learned potential PET-MAD, 64 runs (167 atoms): 2,068 to 11,118 s each on 4 vCPUs (AMD EPYC, Intel Xeon).", "r²SCAN relaxation, 128 runs (167 atoms): 99 to 1,210 s each on 16 vCPUs (AMD EPYC, Intel Xeon).", "HSE06 single point, 4 runs (167 atoms): 429 to 736 s each on 16 vCPUs (AMD EPYC)."]}